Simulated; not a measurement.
{"formula": "Zr3TiSb2P2", "space_group": "P3m1", "property": "Bader charges", "method": {"name": "r²SCAN, with Bader's analysis of the density", "program": "our DFT code", "known_error": "In our tests on over 100 crystals, our DFT code's and VASP's mean charges of an element differed by 0.01 e in the median, and by about 0.3 e at most, in perchlorates, where our DFT code's match a calculation with all the electrons."}, "notes": ["Sites are numbered by element in the order of the structure's list, and are given only where an element's atoms differ by 0.05 e or more.", "A Bader charge is not an oxidation state: in a salt it's usually smaller, and in an alloy it also counts how the atoms share the space.", "Our own script averages the atoms' charges, and gives any maximum of the density on a bond between two like atoms of a non-metal or metalloid to those atoms.", "Electrons between the atoms, as in an electride, count as an atom's unless the density has a maximum there.", "The values leave out spin–orbit coupling."], "structure": {"cell": {"a": 3.795, "c": 13.135}, "sites": [["Zr", "1a", 0, 0, 0], ["Zr", "1a", 0, 0, 0.3014], ["Zr", "1b", "1/3", "2/3", 0.5132], ["Ti", "1b", "1/3", "2/3", 0.8022], ["Sb", "1a", 0, 0, 0.6651], ["Sb", "1b", "1/3", "2/3", 0.1507], ["P", "1c", "2/3", "1/3", 0.4073], ["P", "1c", "2/3", "1/3", 0.8924]], "relaxed_in": "r²SCAN", "starting_structure": "a calculated one from the Open Quantum Materials Database"}, "values": {"mean_charges_e": {"Zr": 1.58, "Ti": 1.41, "Sb": -1.21, "P": -1.86}, "charges_of_unlike_sites_e": {"Sb1": -1.16, "Sb2": -1.26, "P1": -1.9, "P2": -1.83}, "mean_basin_volumes_Å3": {"Zr": 14.6, "Ti": 10.8, "Sb": 30.9, "P": 23.7}}, "ground_state": {"method": "r²SCAN", "program": "our DFT code", "energy_above_hull_meV_per_atom": 8, "magnetic_order": "none"}, "run_times": {"this_property": ["Our DFT code, r²SCAN single point with Bader charges (8 atoms, 676 k-points): 27 s on 4 vCPUs (AMD EPYC)."]}}